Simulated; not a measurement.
{"formula": "RaHI", "space_group": "P4/nmm", "property": "spin–orbit splittings at the band edges", "method": {"name": "r²SCAN with spin–orbit coupling", "program": "dft", "known_error": "In our tests on 11 semiconductors with no atom heavier than tellurium, r²SCAN's split-off energies were typically 5% under the measured ones (in Carrier and Wei, arXiv:cond-mat/0403409), while its gaps are usually too narrow, and its spin splittings have had only one test against measurement (Sakano et al., arXiv:1205.3005)."}, "notes": ["The bands, and so the gap, were made self-consistent with spin–orbit coupling, with no atom moved.", "The crystal has an inversion, which with time reversal keeps every level twofold, so no band's spins are split.", "The remaining notes are on the crystal's structure and ground state.", "Nearly all the compounds of Ra from which the hull is built are copies of like elements' compounds, so a missing competing phase is likelier than usual.", "The gap in r²SCAN+rVV10 is typically 20 to 30% too narrow, by our tests.", "With spin–orbit coupling a gap in r²SCAN+rVV10 is usually too narrow, so it needn't be nearer the real one than the gap without."], "values": {"r²SCAN_gap_without_the_coupling_eV": 3.37, "r²SCAN_gap_with_the_coupling_eV": 3.25, "valence_top_at": "Z", "conduction_bottom_at": "Z", "valence_spin_splitting_meV": 0, "valence_spin_splitting_coefficient_α_eV_Å": 0, "conduction_spin_splitting_meV": 0, "conduction_spin_splitting_coefficient_α_eV_Å": 0}, "structure": {"origin_choice": 2, "cell": {"a": 4.867, "c": 7.799}, "sites": [["Ra", "2c", 0.25, 0.25, 0.1763], ["H", "2a", 0.75, 0.25, 0], ["I", "2c", 0.25, 0.25, 0.6586]], "relaxed_in": "r²SCAN+rVV10", "starting_structure": "a guess, made by putting other elements into another crystal's structure, with its cell estimated from like compounds, by learned potentials and a fit to DFT's volumes"}, "ground_state": {"method": "r²SCAN+rVV10", "program": "dft", "energy_above_hull_meV_per_atom": 0, "magnetic_order": "none"}, "notes_on_the_results": {"notes": ["Without the coupling, the valence edge at Z has three levels within 1.06 eV. With it, the second pair of levels there lies 818 meV lower than the first, and the third 1.45 eV lower. The closest fit to one threefold level has a split-off energy of 766 meV. That doesn't count as a value, since levels so far apart may be unrelated, and fit by chance.", "Without the coupling, the conduction edge isn't a threefold level that lies clear of the other bands, so it gets no split-off energy."]}, "run_times": {"this_property": ["r²SCAN single point, 2 runs (6 atoms): 7 s (75 k-points) and 11 s (192 k-points) on 4 vCPUs (Intel Xeon).", "r²SCAN single point with band energies, 2 runs (6 atoms, 75 k-points): 7 s (bands at 13 k-points) and 12 s (bands at 60 k-points) on 4 vCPUs (Intel Xeon).", "r²SCAN+SOC single point with band energies (6 atoms, 75 k-points, with a search for the band edges over many further k-points): 32 s on 16 vCPUs (AMD EPYC).", "Together these used 11 vCPU-minutes."]}}